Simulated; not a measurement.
{"formula": "PbZrO3", "space_group": "P2_1/c", "property": "relaxed structure and formation energy", "method": {"name": "r²SCAN", "program": "dft", "known_error": "On oxides and halides in our tests, it missed measured formation enthalpies by 0.07 eV per atom and volumes by 1% on average. Its competing phases and elements may have used any of our builds. Put on one zero, their energies agreed within 0.13 meV per atom in nine of ten, but about one magnetic run in fifty ended in another state."}, "notes": ["A learned potential took the relaxation's first steps, and DFT finished it. No distortion of lower symmetry was looked for, except any that an order of spins or orbitals brings, so the crystal may be unstable against one.", "The values with spin–orbit coupling rest on a further run, with no atom moved. All the others leave it out. In our tests on four compounds of Pb, formation energies lay 0.12 eV per atom below measured enthalpies on average without the coupling, and 0.03 below with it.", "The hull is built from a list of measured and predicted phases of these elements, in the same method. Most of those were relaxed by a learned potential and then loosely by DFT, which in a few left the potential's cell as it was.", "In our tests the cohesive energies of 22 transition metals missed by 0.4 eV per atom on average, and a compound carries its elements' errors in proportion.", "Without spin–orbit coupling, which lowers free atoms of Tl, Pb, Bi and Po, the cohesive energy is too high.", "A label such as O1 counts that element's sites, in the structure's order.", "The formation energy is relative to fcc Pb, ω-Zr (lower in r²SCAN than its usual form) and O₂ molecules.", "The gap in r²SCAN is typically 20 to 30% too narrow, by our tests.", "With spin–orbit coupling a gap in r²SCAN is usually too narrow, so it needn't be nearer the real one than the gap without."], "structure": {"cell": {"a": 7.13, "b": 5.564, "c": 7.651, "beta": 98.37}, "sites": [["Pb", "4e", 0.1076, 0.2418, 0.1421], ["Zr", "4e", 0.4212, 0.743, 0.0788], ["O", "4e", 0.1504, 0.6442, 0.5758], ["O", "4e", 0.3155, 0.0755, 0.4554], ["O", "4e", 0.4572, 0.5822, 0.3315]], "relaxed_in": "r²SCAN", "before_relaxation": {"source": "a calculated one from the Alexandria database", "space_group": "P2_1/c", "cell": {"a": 7.17, "b": 5.647, "c": 7.747, "beta": 97.84}, "sites": [["Pb", "4e", 0.1072, 0.239, 0.1426], ["Zr", "4e", 0.4216, 0.7422, 0.0802], ["O", "4e", 0.1471, 0.6507, 0.5793], ["O", "4e", 0.3152, 0.0744, 0.4567], ["O", "4e", 0.4583, 0.5824, 0.3323]]}}, "values": {"formation_energy_eV_per_atom": -2.684, "energy_above_hull_meV_per_atom": 60, "cohesive_energy_eV_per_atom": 6.09, "band_gap_eV": 3.4, "gap_is_direct": false, "least_direct_gap_eV": 3.48, "density_g_per_cm3": 7.66, "volume_Å3_per_atom": 15.02, "magnetic_order": "none", "formation_energy_with_spin_orbit_eV_per_atom": -2.629, "band_gap_with_spin_orbit_eV": 3.19, "least_direct_gap_with_spin_orbit_eV": 3.28, "dimensions_of_bonding": 3, "is_polar": false, "nearest_neighbours_Å": {"Zr–O": 2.03, "Pb–O": 2.24}, "neighbours": {"Pb": "4 O (3 at 2.24 to 2.43 and 1 at 2.79 Å) [PbO₄, all to one side, with angles of 75 to 143°; 1 more O at 3.10 Å]", "Zr": "6 O at 2.03 to 2.18 Å [ZrO₆ octahedron, angles 78 to 97°]", "O1": "1 Zr at 2.03 Å and 2 Pb at 2.24 and 2.36 Å", "O2": "2 Zr at 2.10 and 2.15 Å (99° apart) and 2 Pb at 2.43 and 2.79 Å", "O3": "3 Zr (1 at 2.11, 1 at 2.15 and 1 at 2.18 Å)"}, "shortest_distances_of_other_pairs_Å": {"Zr–Zr": 3.23, "Pb–Zr": 3.64, "Pb–Pb": 3.65}, "lowest_mixture_of_other_formulas": [{"formula": "ZrO2", "space_group": "P2_1/c", "share_of_atoms": 0.6, "formation_energy_eV_per_atom": -3.742, "structure_is_from": "the Materials Project"}, {"formula": "PbO", "space_group": "P4/nmm", "share_of_atoms": 0.4, "formation_energy_eV_per_atom": -1.248, "structure_is_from": "the Materials Project"}], "energy_above_that_mixture_meV_per_atom": 60}, "measured": ["Measured on PbZrO3 (Pbam): density 8.3 g/cm³.", "Measured on ZrPbO3 (Pbam): volume 14.27 Å³/atom (100 K, diffraction)."], "notes_on_the_results": {"notes": ["Through its 4 O, Pb shares an edge with 1 Pb, and corners with 2 Pb (Pb–O–Pb 94°) and 6 Zr. Through its 6 O, Zr shares edges with 2 Zr, and corners with 6 Pb and 4 Zr (Zr–O–Zr 126 to 131°).", "Another structure of this formula, a measured one (COD 2003071) in space group Pbam, lies 26 meV per atom below the crystal. That structure has a formation energy of −2.710 eV per atom and 14.4 Å³ per atom, and is listed with 40 atoms in its primitive cell. On its own mesh of k-points, that structure's gap is 3.3 eV in r²SCAN.", "No moments survive from a start with parallel spins.", "The band gap is indirect, from a point near k = (0.36, 0, −0.17) to a point near k = (0, 0.32, 0). The least direct gap lies at a point near k = (0, 0.35, 0). Here k is in the reciprocal axes of the conventional cell."]}, "run_times": {"relaxation_and_ground_state": ["The learned potential PET-MAD, first guess at the structure, which DFT may not use (20 atoms): 11 s on 4 vCPUs (Intel Xeon).", "r²SCAN single point, 2 runs (20 atoms): 10 s (24 k-points) and 24 s (36 k-points, spin-polarised) on 4 vCPUs (AMD EPYC).", "r²SCAN single point (20 atoms, 128 k-points): 11 s on 16 vCPUs (AMD EPYC).", "r²SCAN relaxation (20 atoms, 36 k-points, 6 steps): 11 s on 16 vCPUs (AMD EPYC).", "r²SCAN single point with band energies, 3 runs (20 atoms, 36 k-points): from 8 s (bands at 56 k-points) to 15 s (bands at 91 k-points) on 16 vCPUs (AMD EPYC), summing to 34 s.", "r²SCAN+SOC single point with band energies, 2 runs (20 atoms, 24 k-points): 16 s (bands at 15 k-points) and 16 s (with a search for the band edges over many further k-points) on 16 vCPUs (AMD EPYC).", "Together these used 26 vCPU-minutes."]}}